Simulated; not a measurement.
{"formula": "NiVF6", "space_group": "P-1", "property": "altermagnetism and spin splitting", "method": {"name": "r²SCAN+U (U = 2.4 eV on Ni and 1 eV on V)", "program": "dft", "known_error": "Its classing of a given order agreed with a second analysis for all 137 antiferromagnets in our tests, so it is as sure as the calculated order and structure."}, "notes": ["In the calculated order, spins are opposed in all of the Ni–V pairs at 3.63 Å and in none at 3.65 Å. The real crystal's pattern can be another.", "The remaining notes are on the crystal's structure and ground state.", "The crystal's structure is within 0.1 Å of space group R-3.", "In our tests on five chlorides and bromides, the gap in r²SCAN with a U was up to 1.5 eV too narrow. We have tested no fluoride, whose gap may be several eV too narrow.", "r²SCAN+U can choose the wrong magnetic order, or give one to a crystal that really has none.", "With a U, an order of the d orbitals can distort a crystal far more than it really does."], "values": {"is_altermagnet": false, "largest_spin_moment_within_a_sphere_μB": 1.75}, "structure": {"cell": {"a": 4.961, "b": 4.977, "c": 5.298, "alpha": 89.74, "beta": 62.12, "gamma": 60.35}, "sites": [["Ni", "1a", 0, 0, 0], ["V", "1g", 0, 0.5, 0.5], ["F", "2i", 0.1201, 0.141, 0.2649], ["F", "2i", 0.1266, 0.2608, 0.7432], ["F", "2i", 0.4791, 0.3783, 0.2542]], "relaxed_in": "r²SCAN+U (U = 2.4 eV on Ni and 1 eV on V)", "starting_structure": "a calculated one, made by putting other elements into a structure from the Materials Project or the Crystallography Open Database and relaxing it with the learned potential PET-OMat"}, "ground_state": {"method": "r²SCAN+U", "program": "dft", "energy_above_hull_meV_per_atom": 0, "magnetic_order": "antiferromagnetic"}, "notes_on_the_results": {"notes": ["It isn't an altermagnet, since a translation takes one spin's atoms to the other's, which makes the two spins' bands the same at every k-point. None of the orders that were searched is one.", "The remaining notes are on the crystal's structure and ground state.", "The crystal's relaxation began in space group R-3 with 8 atoms in the primitive cell, and didn't keep that symmetry."]}}